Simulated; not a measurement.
{"formula": "Y8Ge3AsTe3", "space_group": "R-3m", "property": "orbital make-up of the electronic states", "method": {"name": "r²SCAN+rVV10, with Löwdin's projections of the states", "program": "our DFT code", "known_error": "In our tests on 61 crystals, our DFT code and VASP agreed within 0.05 eV on a centre and 1 point on a share nine times in ten, but another choice of orbitals often changes a share by 10 to 60% of itself, and typically moves a centre by 0.1 eV, or by 0.3 for an early metal's d and 0.7 for a metal's p."}, "notes": ["Our DFT code projects the states on free atoms' orbitals, made orthogonal by Löwdin's method, and our own script averages over energy, so counts and shares are approximate.", "A shell's centre is the mean energy of the middle 80% of its filled states, over all its element's atoms, and its marks are the means around their 10% and 90% points. Its count includes its share of the bonds, so a formally empty shell has one too.", "Energies are from the Fermi level, and states are counted down to −17 eV. A shell may have gaps between its marks, so its centre is a mean and needn't be a level. Weight in a distant band can pull a mark far out, and the centre too.", "Densities of states are of both spins, and are converged to about 5%, except beside narrow peaks and in dips. Those at the Fermi level are averaged over about 0.1 eV, so beside a steep edge they take in its tail.", "The rest of the states lies in shells that aren't named, such as most elements' outer s, or in no orbital, as between the atoms. Most metals' empty p shells aren't projected on, so their neighbours' counts and shares take in part of that weight.", "The d shell of Y is wide enough to take in part of the neighbours' states, so its weight in the filled states and at the Fermi level can be too high.", "These states are calculated without spin–orbit coupling, which would split Te 5p."], "structure": {"cell": {"a": 8.39, "c": 20.894}, "sites": [["Y", "6c", 0, 0, 0.2401], ["Y", "18h", 0.1636, 0.8364, 0.0923], ["Ge", "9d", 0.5, 0, 0.5], ["As", "3b", 0, 0, 0.5], ["Te", "9e", 0.5, 0, 0]], "relaxed_in": "r²SCAN+rVV10", "starting_structure": "a calculated one from the Alexandria database"}, "values": {"filled_shells": {"Y 4d": {"electrons_per_atom": 2.0, "centre_eV": null, "lower_mark_eV": null, "upper_mark_eV": -0.5}, "Ge 4s": {"electrons_per_atom": 1.4, "centre_eV": -8.22, "lower_mark_eV": -8.5, "upper_mark_eV": -7.3}, "Ge 4p": {"electrons_per_atom": 3.3, "centre_eV": -1.77, "lower_mark_eV": -3.2, "upper_mark_eV": -1.1}, "As 4s": {"electrons_per_atom": 1.5, "centre_eV": -11.0, "lower_mark_eV": -11.0, "upper_mark_eV": -10.3}, "As 4p": {"electrons_per_atom": 4.0, "centre_eV": -2.91, "lower_mark_eV": -4.1, "upper_mark_eV": -1.9}, "Te 5s": {"electrons_per_atom": 1.6, "centre_eV": -12.23, "lower_mark_eV": -12.5, "upper_mark_eV": -11.7}, "Te 5p": {"electrons_per_atom": 4.6, "centre_eV": -3.89, "lower_mark_eV": -4.8, "upper_mark_eV": -2.4}}, "states_at_the_fermi_level_per_eV_per_atom": 0.28, "mean_states_per_eV_per_atom_in_ranges_from_the_fermi_level": {"−1.5 to 0 eV": 0.46, "−0.3 to 0 eV": 0.25, "0 to 0.3 eV": 0.37, "0 to 1.5 eV": 0.46}, "shares_at_the_fermi_level_percent": {"Y 4d": 85, "Ge 4p": 6, "Te 5p": 4, "the rest": 5}, "states_at_the_fermi_level_per_eV_per_atom_of_its_element": {"Y 4d": 0.45, "Ge 4s": 0.002, "Ge 4p": 0.089, "As 4s": 0.005, "As 4p": 0.011, "Te 5s": 0.002, "Te 5p": 0.052}}, "ground_state": {"method": "r²SCAN+rVV10", "program": "our DFT code", "energy_above_hull_meV_per_atom": 80, "magnetic_order": "none"}, "notes_on_the_results": {"notes": ["Part of Y 4d lies far down, among the s bands, which pull its lower mark down to −7.7 eV, and can pull its centre too, which comes out at −2.56 eV, so neither is given as a value.", "Within 1.5 eV of the Fermi level the density of states, per eV and atom and averaged over about 0.1 eV, is highest (1.22) at the lower end of that range. Within 1.5 eV of the Fermi level it is lowest (0.15) at −0.70 eV."]}, "run_times": {"this_property": ["Our DFT code, r²SCAN+rVV10 single point with density of states (15 atoms, 5×5×5 k-mesh, 10×10×10 k-mesh for the density of states): 49 s on 16 vCPUs (Intel Xeon)."]}}